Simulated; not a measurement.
{"formula": "MnOF", "space_group": "C2/m", "property": "altermagnetism and spin splitting", "method": {"name": "r²SCAN+U (U = 1.7 eV on Mn)", "program": "dft", "known_error": "Its classing of a given order agreed with a second analysis for all 137 antiferromagnets in our tests, so it is as sure as the calculated order and structure."}, "notes": ["These values belong to the calculated collinear order, which may well not be the real one, and another order would have others.", "The remaining notes are on the crystal's structure and ground state.", "In our tests on oxides, the gap in r²SCAN with a U missed measured ones by 0.5 eV on average, and was about as often too wide as too narrow.", "r²SCAN+U can choose the wrong magnetic order, or give one to a crystal that really has none.", "With a U, an order of the d orbitals can distort a crystal far more than it really does."], "caution": "The crystal's structure or ground state is in some doubt; see the notes after the results.", "structure": {"cell": {"a": 7.291, "b": 6.154, "c": 2.985, "beta": 92.3}, "sites": [["Mn", "2a", 0, 0, 0], ["Mn", "2d", 0, 0.5, 0.5], ["O", "4g", 0, 0.3028, 0], ["F", "4i", 0.1884, 0, 0.4759]], "relaxed_in": "r²SCAN+U (U = 1.7 eV on Mn)", "starting_structure": "a calculated one from the Materials Project"}, "values": {"is_altermagnet": false, "largest_spin_moment_within_a_sphere_μB": 3.35}, "ground_state": {"method": "r²SCAN+U", "program": "dft", "energy_above_hull_meV_per_atom": 11, "magnetic_order": "antiferromagnetic", "kind_of_order_is_decided_in_this_method": false}, "notes_on_the_results": {"notes": ["In the calculated order, spins are opposed in all of the Mn1–Mn1 pairs at 2.98 Å and in all of the Mn2–Mn2 pairs at 2.98 Å. An element's sites are numbered as they come in the structure. The real crystal's pattern can be another.", "It isn't an altermagnet, since a translation takes one spin's atoms to the other's, which makes the two spins' bands the same at every k-point. None of the orders that were searched is one.", "The remaining notes are on the crystal's structure and ground state.", "The crystal's relaxation began in space group Cmmm with 6 atoms in the primitive cell, and didn't keep that symmetry.", "The magnetic order is undecided, since the lowest states are too close to rank with confidence.", "In rougher runs, whose k-points may differ, another magnetic order has nearly the lowest one's energy, and a gap in r²SCAN+U that is about 0.3 eV wider."]}}